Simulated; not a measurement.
{"formula": "Co2Sn3Te3", "space_group": "R-3", "property": "spin–orbit splittings at the band edges", "method": {"name": "r²SCAN with spin–orbit coupling", "program": "dft", "known_error": "In our tests on 11 semiconductors with no atom heavier than tellurium, r²SCAN's split-off energies were typically 5% under the measured ones (in Carrier and Wei, arXiv:cond-mat/0403409), while its gaps are usually too narrow, and its spin splittings have had only one test against measurement (Sakano et al., arXiv:1205.3005)."}, "notes": ["The bands, and so the gap, were made self-consistent with spin–orbit coupling, with no atom moved.", "The crystal has an inversion, which with time reversal keeps every level twofold, so no band's spins are split.", "Coordinates of k are in the reciprocal axes of the conventional cell."], "caution": "The crystal's structure or ground state is in some doubt; see the notes after the results.", "values": {"r²SCAN_gap_without_the_coupling_eV": 0.73, "r²SCAN_gap_with_the_coupling_eV": 0.7, "valence_top_at": "Γ", "conduction_bottom_at": "near k = (0.12, −0.04, 0.04)", "valence_spin_splitting_meV": 0, "valence_spin_splitting_coefficient_α_eV_Å": 0, "conduction_spin_splitting_meV": 0, "conduction_spin_splitting_coefficient_α_eV_Å": 0}, "structure": {"cell": {"a": 12.929, "c": 15.806}, "sites": [["Co", "6c", 0, 0, 0.2478], ["Co", "18f", 0.0007, 0.4986, 0.7538], ["Sn", "18f", 0.0047, 0.1635, 0.661], ["Sn", "18f", 0.0508, 0.2687, 0.9483], ["Te", "18f", 0.0115, 0.8376, 0.8341], ["Te", "18f", 0.0558, 0.4505, 0.1049]], "relaxed_in": "r²SCAN", "starting_structure": "a calculated one from the Materials Project"}, "ground_state": {"method": "r²SCAN", "program": "dft", "energy_above_hull_meV_per_atom": 0, "magnetic_order": "none"}, "notes_on_the_results": {"notes": ["Without the coupling, neither edge is a threefold level that lies clear of the other bands, so no split-off energy is given.", "The remaining notes are on the crystal's structure and ground state.", "Without spin–orbit coupling, a narrow gap in r²SCAN of a compound of Sb, Te, Hg or Tl can be too wide as well as too narrow."]}, "run_times": {"this_property": ["r²SCAN+SOC single point with band energies (32 atoms, 3×3×3 k-mesh, with a search for the band edges over many further k-points): 76 s on 16 vCPUs (AMD EPYC)."]}}